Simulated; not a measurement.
{"series": "A free film of a compound in the phase antipolar orthorhombic (Pbca) with (210) faces, 8 layers of cations thick, at its crystal's own lattice, with 6 × (H2O taken up) on each face of the cell", "what_changes": "the compound", "about": "These values are gathered from the members' own records, and the series may have further members that aren't given here. A pair of members is compared in the methods that have both. The methods disagree on it if two put it in opposite orders, each by more than any stated margin, and it's otherwise too close to tell if one is within that margin. Signs are counted likewise. A percentage is null where the mean size is within the margin. Agreement between methods doesn't show that they're right.", "quantities": [{"quantity": "the mean surface energy of its two faces, against free H2O at 0 K, in J/m²", "methods_and_checks": ["Single points, in VASP unless another code is named, on r²SCAN+rVV10 structures that the learned potential PET-MAD searched, at 0 K with static nuclei. One-shot HSE06 is HSE06's energy and levels on r²SCAN+rVV10's orbitals, without self-consistency. r²SCAN+rVV10's adsorption energies of water, with no vibrations, against 10 heats measured on oxides' powders: 39% off on average (our mark is 25%), and 10 are too large in size; the changes between them are 59% off (mark 50%), and 26 of 33 go the right way. This missed our marks. r²SCAN+rVV10's adsorption energies of water and ammonia, with no vibrations, against 6 from thermal desorption off single faces of TiO2 and MgO: 24% off on average (our mark is 25%), and 5 are too large in size; the changes between them are 40% off (mark 50%), and 6 of 6 go the right way. This met our marks. r²SCAN+rVV10's surface energies with water, against 7 measured on powders: 62% off on average (our mark is 25%), and 0 are too large in size; the changes between them are 92% off (mark 50%), and 13 of 17 go the right way. This missed our marks. A search with twice the effort, from another seed, found a lower form, by over 0.02 J/m², in 3 of 34 films with an ending or moved ions that keep their phase. The largest gain was 0.09 J/m², or 8% of their mean surface energy. The records give the forms so found, but a film with no such start may have missed as much."], "members": [{"member": "HfO2", "r²SCAN+rVV10": -0.287, "r²SCAN": -0.341, "PBEsol": -0.404, "LDA": -0.724, "one-shot HSE06": -0.229}, {"member": "ZrO2", "r²SCAN+rVV10": -0.286, "r²SCAN": -0.334, "PBEsol": -0.384, "LDA": -0.686, "one-shot HSE06": -0.225}, {"member": "Hf0.5Zr0.5O2", "r²SCAN+rVV10": -0.287, "r²SCAN": -0.338, "PBEsol": -0.395, "LDA": -0.707, "one-shot HSE06": -0.227}], "agreement": {"margin": 0.02, "all methods": {"on_each_member's_sign": {"agree": 3, "disagree": 0}, "on_each_pair's_order": {"agree": 0, "disagree": 0, "too_close_to_tell": 3}}, "r²SCAN against r²SCAN+rVV10": {"on_each_member's_sign": {"agree": 3, "disagree": 0}, "on_each_pair's_order": {"agree": 0, "disagree": 0, "too_close_to_tell": 3}, "mean_difference": -0.051, "mean_absolute_difference_as_percent_of_the_mean_size": 17.8, "mean_absolute_difference_in_changes_between_members_as_percent_of_their_mean_size": null}, "PBEsol against r²SCAN+rVV10": {"on_each_member's_sign": {"agree": 3, "disagree": 0}, "on_each_pair's_order": {"agree": 0, "disagree": 0, "too_close_to_tell": 3}, "mean_difference": -0.108, "mean_absolute_difference_as_percent_of_the_mean_size": 37.6, "mean_absolute_difference_in_changes_between_members_as_percent_of_their_mean_size": null}, "LDA against r²SCAN+rVV10": {"on_each_member's_sign": {"agree": 3, "disagree": 0}, "on_each_pair's_order": {"agree": 0, "disagree": 0, "too_close_to_tell": 3}, "mean_difference": -0.419, "mean_absolute_difference_as_percent_of_the_mean_size": 146.2, "mean_absolute_difference_in_changes_between_members_as_percent_of_their_mean_size": null}, "one-shot HSE06 against r²SCAN+rVV10": {"on_each_member's_sign": {"agree": 3, "disagree": 0}, "on_each_pair's_order": {"agree": 0, "disagree": 0, "too_close_to_tell": 3}, "mean_difference": 0.0597, "mean_absolute_difference_as_percent_of_the_mean_size": 20.8, "mean_absolute_difference_in_changes_between_members_as_percent_of_their_mean_size": null}}}, {"quantity": "the film's energy over the compound's usual crystal, against free H2O at 0 K, in meV per cation", "methods_and_checks": ["Single points, in VASP unless another code is named, on r²SCAN+rVV10 structures that the learned potential PET-MAD searched, at 0 K with static nuclei. One-shot HSE06 is HSE06's energy and levels on r²SCAN+rVV10's orbitals, without self-consistency. r²SCAN+rVV10's adsorption energies of water, with no vibrations, against 10 heats measured on oxides' powders: 39% off on average (our mark is 25%), and 10 are too large in size; the changes between them are 59% off (mark 50%), and 26 of 33 go the right way. This missed our marks. r²SCAN+rVV10's adsorption energies of water and ammonia, with no vibrations, against 6 from thermal desorption off single faces of TiO2 and MgO: 24% off on average (our mark is 25%), and 5 are too large in size; the changes between them are 40% off (mark 50%), and 6 of 6 go the right way. This met our marks. r²SCAN+rVV10's surface energies with water, against 7 measured on powders: 62% off on average (our mark is 25%), and 0 are too large in size; the changes between them are 92% off (mark 50%), and 13 of 17 go the right way. This missed our marks. A search with twice the effort, from another seed, found a lower form, by over 0.02 J/m², in 3 of 34 films with an ending or moved ions that keep their phase. The largest gain was 0.09 J/m², or 8% of their mean surface energy. The records give the forms so found, but a film with no such start may have missed as much."], "members": [{"member": "HfO2", "r²SCAN+rVV10": -57.5, "r²SCAN": -52.8, "PBEsol": -72.4, "LDA": -176.6, "one-shot HSE06": -8.1}, {"member": "ZrO2", "r²SCAN+rVV10": -61.7, "r²SCAN": -56.6, "PBEsol": -70.0, "LDA": -171.8, "one-shot HSE06": -10.5}, {"member": "Hf0.5Zr0.5O2", "r²SCAN+rVV10": -60.3, "r²SCAN": -55.4, "PBEsol": -71.9, "LDA": -175.2, "one-shot HSE06": -10.0}], "agreement": {"margin": 3.0, "all methods": {"on_each_member's_sign": {"agree": 3, "disagree": 0}, "on_each_pair's_order": {"agree": 0, "disagree": 1, "too_close_to_tell": 2}}, "r²SCAN against r²SCAN+rVV10": {"on_each_member's_sign": {"agree": 3, "disagree": 0}, "on_each_pair's_order": {"agree": 1, "disagree": 0, "too_close_to_tell": 2}, "mean_difference": 4.9, "mean_absolute_difference_as_percent_of_the_mean_size": 8.2, "mean_absolute_difference_in_changes_between_members_as_percent_of_their_mean_size": null}, "PBEsol against r²SCAN+rVV10": {"on_each_member's_sign": {"agree": 3, "disagree": 0}, "on_each_pair's_order": {"agree": 0, "disagree": 0, "too_close_to_tell": 3}, "mean_difference": -11.6, "mean_absolute_difference_as_percent_of_the_mean_size": 19.4, "mean_absolute_difference_in_changes_between_members_as_percent_of_their_mean_size": null}, "LDA against r²SCAN+rVV10": {"on_each_member's_sign": {"agree": 3, "disagree": 0}, "on_each_pair's_order": {"agree": 0, "disagree": 1, "too_close_to_tell": 2}, "mean_difference": -115.0, "mean_absolute_difference_as_percent_of_the_mean_size": 191.7, "mean_absolute_difference_in_changes_between_members_as_percent_of_their_mean_size": null}, "one-shot HSE06 against r²SCAN+rVV10": {"on_each_member's_sign": {"agree": 3, "disagree": 0}, "on_each_pair's_order": {"agree": 0, "disagree": 0, "too_close_to_tell": 3}, "mean_difference": 50.3, "mean_absolute_difference_as_percent_of_the_mean_size": 84.1, "mean_absolute_difference_in_changes_between_members_as_percent_of_their_mean_size": null}}}, {"quantity": "the film's gap, in eV", "methods_and_checks": ["Single points, in VASP unless another code is named, on r²SCAN+rVV10 structures that the learned potential PET-MAD searched, at 0 K with static nuclei. One-shot HSE06 is HSE06's energy and levels on r²SCAN+rVV10's orbitals, without self-consistency. The crystals' ionisation energies in HSE06, one-shot or self-consistent, against 9 from photoemission on oxides and GaN: 7% off on average (our mark is 10%), and 3 are too large in size; the changes between them are 71% off (mark 50%), and 24 of 27 go the right way. This missed our marks. A search with twice the effort, from another seed, found a lower form, by over 0.02 J/m², in 3 of 34 films with an ending or moved ions that keep their phase. The largest gain was 0.09 J/m², or 8% of their mean surface energy. The records give the forms so found, but a film with no such start may have missed as much. With hydrogen on the faces, the levels depend on which of several nearly tied arrangements is lowest. In 33 of our first 94 watered films with several forms, those within 0.1 eV of each other differed by over 0.5 eV in the vacuum's step, and by up to 1.9 eV, or 30% of an ionisation energy. One-shot gaps are wider than self-consistent ones by 10% in TiO2, 32% in CeO2, and within 5% of them in our other compounds that had both."], "members": [{"member": "HfO2", "r²SCAN+rVV10": 4.98, "one-shot HSE06": 6.25}, {"member": "ZrO2", "r²SCAN+rVV10": 4.42, "one-shot HSE06": 5.64}, {"member": "Hf0.5Zr0.5O2", "r²SCAN+rVV10": 4.57, "one-shot HSE06": 5.81}], "agreement": {"margin": 0.05, "one-shot HSE06 against r²SCAN+rVV10": {"on_each_member's_sign": {"agree": 3, "disagree": 0}, "on_each_pair's_order": {"agree": 3, "disagree": 0}, "mean_difference": 1.24, "mean_absolute_difference_as_percent_of_the_mean_size": 26.7, "mean_absolute_difference_in_changes_between_members_as_percent_of_their_mean_size": 8.9}}}, {"quantity": "the crystal's ionisation energy through the film's faces, as their mean, in eV", "methods_and_checks": ["Single points, in VASP unless another code is named, on r²SCAN+rVV10 structures that the learned potential PET-MAD searched, at 0 K with static nuclei. One-shot HSE06 is HSE06's energy and levels on r²SCAN+rVV10's orbitals, without self-consistency. The crystals' ionisation energies in HSE06, one-shot or self-consistent, against 9 from photoemission on oxides and GaN: 7% off on average (our mark is 10%), and 3 are too large in size; the changes between them are 71% off (mark 50%), and 24 of 27 go the right way. This missed our marks. A search with twice the effort, from another seed, found a lower form, by over 0.02 J/m², in 3 of 34 films with an ending or moved ions that keep their phase. The largest gain was 0.09 J/m², or 8% of their mean surface energy. The records give the forms so found, but a film with no such start may have missed as much. With hydrogen on the faces, the levels depend on which of several nearly tied arrangements is lowest. In 33 of our first 94 watered films with several forms, those within 0.1 eV of each other differed by over 0.5 eV in the vacuum's step, and by up to 1.9 eV, or 30% of an ionisation energy. One-shot gaps are wider than self-consistent ones by 10% in TiO2, 32% in CeO2, and within 5% of them in our other compounds that had both."], "members": [{"member": "HfO2", "r²SCAN+rVV10": 6.38, "one-shot HSE06": 7.14}, {"member": "ZrO2", "r²SCAN+rVV10": 6.42, "one-shot HSE06": 7.17}, {"member": "Hf0.5Zr0.5O2", "r²SCAN+rVV10": 6.39, "one-shot HSE06": 7.15}], "agreement": {"margin": 0.05, "one-shot HSE06 against r²SCAN+rVV10": {"on_each_member's_sign": {"agree": 3, "disagree": 0}, "on_each_pair's_order": {"agree": 0, "disagree": 0, "too_close_to_tell": 3}, "mean_difference": 0.757, "mean_absolute_difference_as_percent_of_the_mean_size": 11.8, "mean_absolute_difference_in_changes_between_members_as_percent_of_their_mean_size": null}}}, {"quantity": "the energy of the change from the bare film, against free H2O at 0 K, in eV for each (H2O taken up)", "methods_and_checks": ["Single points, in VASP unless another code is named, on r²SCAN+rVV10 structures that the learned potential PET-MAD searched, at 0 K with static nuclei. One-shot HSE06 is HSE06's energy and levels on r²SCAN+rVV10's orbitals, without self-consistency. r²SCAN+rVV10's adsorption energies of water, with no vibrations, against 10 heats measured on oxides' powders: 39% off on average (our mark is 25%), and 10 are too large in size; the changes between them are 59% off (mark 50%), and 26 of 33 go the right way. This missed our marks. r²SCAN+rVV10's adsorption energies of water and ammonia, with no vibrations, against 6 from thermal desorption off single faces of TiO2 and MgO: 24% off on average (our mark is 25%), and 5 are too large in size; the changes between them are 40% off (mark 50%), and 6 of 6 go the right way. This met our marks. r²SCAN+rVV10's surface energies with water, against 7 measured on powders: 62% off on average (our mark is 25%), and 0 are too large in size; the changes between them are 92% off (mark 50%), and 13 of 17 go the right way. This missed our marks. A search with twice the effort, from another seed, found a lower form, by over 0.02 J/m², in 3 of 34 films with an ending or moved ions that keep their phase. The largest gain was 0.09 J/m², or 8% of their mean surface energy. The records give the forms so found, but a film with no such start may have missed as much."], "members": [{"member": "HfO2", "r²SCAN+rVV10": -1.778, "r²SCAN": -1.624, "PBEsol": -1.565, "LDA": -1.955, "one-shot HSE06": -1.422}, {"member": "ZrO2", "r²SCAN+rVV10": -1.663, "r²SCAN": -1.516, "PBEsol": -1.455, "LDA": -1.841, "one-shot HSE06": -1.334}, {"member": "Hf0.5Zr0.5O2", "r²SCAN+rVV10": -1.719, "r²SCAN": -1.569, "PBEsol": -1.51, "LDA": -1.898, "one-shot HSE06": -1.378}], "agreement": {"margin": 0.03, "all methods": {"on_each_member's_sign": {"agree": 3, "disagree": 0}, "on_each_pair's_order": {"agree": 3, "disagree": 0}}, "r²SCAN against r²SCAN+rVV10": {"on_each_member's_sign": {"agree": 3, "disagree": 0}, "on_each_pair's_order": {"agree": 3, "disagree": 0}, "mean_difference": 0.15, "mean_absolute_difference_as_percent_of_the_mean_size": 8.7, "mean_absolute_difference_in_changes_between_members_as_percent_of_their_mean_size": 6.1}, "PBEsol against r²SCAN+rVV10": {"on_each_member's_sign": {"agree": 3, "disagree": 0}, "on_each_pair's_order": {"agree": 3, "disagree": 0}, "mean_difference": 0.21, "mean_absolute_difference_as_percent_of_the_mean_size": 12.2, "mean_absolute_difference_in_changes_between_members_as_percent_of_their_mean_size": 4.3}, "LDA against r²SCAN+rVV10": {"on_each_member's_sign": {"agree": 3, "disagree": 0}, "on_each_pair's_order": {"agree": 3, "disagree": 0}, "mean_difference": -0.178, "mean_absolute_difference_as_percent_of_the_mean_size": 10.3, "mean_absolute_difference_in_changes_between_members_as_percent_of_their_mean_size": 1.7}, "one-shot HSE06 against r²SCAN+rVV10": {"on_each_member's_sign": {"agree": 3, "disagree": 0}, "on_each_pair's_order": {"agree": 3, "disagree": 0}, "mean_difference": 0.342, "mean_absolute_difference_as_percent_of_the_mean_size": 19.9, "mean_absolute_difference_in_changes_between_members_as_percent_of_their_mean_size": 23.5}}}, {"quantity": "the mean surface stress, in N/m", "methods_and_checks": ["Single points, in VASP unless another code is named, on r²SCAN+rVV10 structures that the learned potential PET-MAD searched, at 0 K with static nuclei. One-shot HSE06 is HSE06's energy and levels on r²SCAN+rVV10's orbitals, without self-consistency. It hasn't been checked against measurements. A search with twice the effort, from another seed, found a lower form, by over 0.02 J/m², in 3 of 34 films with an ending or moved ions that keep their phase. The largest gain was 0.09 J/m², or 8% of their mean surface energy. The records give the forms so found, but a film with no such start may have missed as much."], "members": [{"member": "HfO2", "r²SCAN+rVV10": -0.26}, {"member": "ZrO2", "r²SCAN+rVV10": -0.01}, {"member": "Hf0.5Zr0.5O2", "r²SCAN+rVV10": -0.17}]}]}